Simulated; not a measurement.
{"formula": "Ba2BiCu3O6", "space_group": "P4/mmm", "property": "orbital make-up of the electronic states", "method": {"name": "r²SCAN+U (U = 3 eV on Cu), with Löwdin's projections of the states", "program": "our DFT code", "known_error": "In our tests on eleven compounds of Cr to Ni, VASP's U, which acts on other orbitals than our DFT code's, gave the d states 1 to 9 points more of the valence edge, in one made the lowest empty state another band's, and moved the d states' centre up by up to 0.4 eV and the anion's p down by up to 0.6 in the five where those were compared, while another choice of orbitals often changes a share by 10 to 60% of itself."}, "notes": ["Our DFT code projects the states on free atoms' orbitals, made orthogonal by Löwdin's method, and our own script averages over energy, so counts and shares are approximate.", "A shell's centre is the mean energy of the middle 80% of its filled states, over all its element's atoms, and its marks are the means around their 10% and 90% points. Its count includes its share of the bonds, so a formally empty shell has one too.", "What a shell has below the lowest energy that is counted, as in the 2s bands of N, O and F, is left out, so its count can be short.", "Energies are from the valence-band top, and states are counted down to −12 eV, or −17 for Ba 5p and Bi 6s. A shell may have gaps between its marks, so its centre is a mean and needn't be a level. Weight in a distant band can pull a mark far out, and the centre too.", "The U lowers the filled states of the shell that it acts on and raises the empty ones, so these figures depend on its size.", "The shares of the highest filled and the lowest empty state are means over any states that are degenerate with them. Those within 0.3 eV can differ, since a flatter band nearby can outweigh that state.", "The rest of the states lies in shells that aren't named, such as most elements' outer s, or in no orbital, as between the atoms. Most metals' empty p shells aren't projected on, so their neighbours' counts and shares take in part of that weight.", "The empty d shell of Ba is projected on for the shares, and not for the counts.", "The d shell of Ba is wide enough to take in part of the neighbours' states, so its weight in the filled states can be too high.", "These states are calculated without spin–orbit coupling, which would split Ba 5p and Bi 6p.", "The remaining notes are on the crystal's structure and ground state.", "In our tests on ten oxides and oxychlorides of divalent Cu, the gap in r²SCAN with a U missed measured ones by 0.4 eV on average, and was from 1.0 too narrow to 0.4 too wide.", "r²SCAN+U can choose the wrong magnetic order, or give one to a crystal that really has none.", "Where Cu is beyond divalent, the gap and the moments can be false: r²SCAN with a U gave both to LaCuO₃, whose films are paramagnetic metals (Wang et al., arXiv:2504.07369, 2025)."], "caution": "The crystal's structure or ground state is in some doubt; see the notes after the results.", "structure": {"cell": {"a": 3.894, "c": 11.968}, "sites": [["Ba", "2g", 0, 0, 0.3084], ["Bi", "1a", 0, 0, 0], ["Cu", "1d", 0.5, 0.5, 0.5], ["Cu", "2h", 0.5, 0.5, 0.1469], ["O", "2h", 0.5, 0.5, 0.3487], ["O", "4i", 0, 0.5, 0.1298]], "relaxed_in": "r²SCAN+U (U = 3 eV on Cu)", "starting_structure": "a calculated one from the Alexandria database"}, "values": {"filled_shells": {"Ba 5p": {"electrons_per_atom": 5.9, "centre_eV": -11.47, "lower_mark_eV": -11.8, "upper_mark_eV": -10.5}, "Bi 6s": {"electrons_per_atom": 1.9, "centre_eV": -8.73, "lower_mark_eV": -10.4, "upper_mark_eV": -1.0}, "Bi 6p": {"electrons_per_atom": 1.3, "centre_eV": -4.17, "lower_mark_eV": -6.0, "upper_mark_eV": -2.4}, "Cu 3d": {"electrons_per_atom": 9.4, "centre_eV": -3.52, "lower_mark_eV": -5.6, "upper_mark_eV": -1.4}, "O 2p": {"electrons_per_atom": 5.2, "centre_eV": -2.72, "lower_mark_eV": -5.7, "upper_mark_eV": -0.7}}, "shares_within_0.3_eV_of_the_valence_band_top_percent": {"O 2p": 63, "Cu 3d": 30, "Ba 5d": 3, "the rest": 3}, "shares_within_0.3_eV_of_the_conduction_band_bottom_percent": {"Cu 3d": 66, "O 2p": 18, "Bi 6p": 2, "the rest": 14}, "shares_of_the_highest_filled_state_percent": {"O 2p": 67, "Cu 3d": 28, "Ba 5d": 1, "the rest": 4}, "shares_of_the_lowest_empty_state_percent": {"Cu 3d": 68, "O 2p": 14, "Bi 6p": 2, "the rest": 15}}, "ground_state": {"method": "r²SCAN+U", "program": "our DFT code", "energy_above_hull_meV_per_atom": 38, "magnetic_order": "antiferromagnetic"}, "notes_on_the_results": {"notes": ["The highest energy at which Ba 5p holds most of the states is −10.99 eV, and the next band begins 0.60 eV above that.", "The remaining notes are on the crystal's structure and ground state.", "The electrons with a U may settle in several states, and this is the lowest that a search found in this cell."]}, "run_times": {"this_property": ["Our DFT code, r²SCAN+U single point with density of states, 2 runs (24 atoms, 108 k-points, 500-point k-mesh for the density of states, spin-polarised): 87 to 91 s each on 16 vCPUs (AMD EPYC).", "Of these, the runs added for the analysis of the shells (methods run: r²SCAN+U) used 24 vCPU-minutes.", "Of these, the runs added for the analysis of the band edges (methods run: r²SCAN+U) used 23 vCPU-minutes.", "A calculation may also rest on runs that weren't added for it."]}}